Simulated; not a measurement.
{"material": "amorphous SiO₂/largely crystalline HfO₂ with an oxide layer of 75% Ce and 25% Dy", "family": "dipole layers between amorphous silica and largely crystalline hafnia", "design": {"dopant": "Ce", "codopant": "Dy", "share": 25}, "added_cations_1e14_per_cm2": {"Ce": 5.44, "Dy": 1.81}, "method": "Learned potentials made this structure. NEP89 quenched the two films, and PET-MAD relaxed them, and then, with every mass set to 25 u, melted the middle of the stack at 5000 K, held it at 3200 K for 4.5 ps, cooled it to 1400 K in 9 ps and then to 100 K, and relaxed it. r²SCAN in our DFT code at 500 eV (PAW, Γ point, dipole correction) then relaxed it for up to 12 steps, towards 0.12 eV/Å. Atoms tagged 0 stayed where the potentials put them, and those tagged 2 moved as one body. The undoped stacks' and crystalline oxides' values were calculated beforehand in our DFT code, with the same PAW files. A threshold shift is the vacuum step of a blank, which is the same stack with a layer of HfO₂, less this stack's. The learned potential is poor for open 4f shells, so it melted Y in place of Dy, and only the DFT relaxation tells the two apart. There Dy is trivalent, with its 4f electrons held in the core, so their levels are left out of the gap.", "check_against_measurements": "This method missed its check: for six elements, differences between mean shifts were 0.32 V off, where 0.25 was allowed and predicting no change gives 0.44. That supports a large change's direction, and not its size. The other quantities are unchecked. No measured shift was compared for Ce. Measured with Dy alone, in other stacks: about −0.25 V from a 1 nm cap, of which an unknown share reached the interface (Van Elshocht et al., Journal of Vacuum Science and Technology B 27, 209, 2009).", "limits": "There is no silicon channel, gate metal or fixed charge, and the layer was put at the interface by hand. The potentials have no explicit long-range electrostatics. PET-MAD's energies favour large dipoles more than r²SCAN's do, so it probably exaggerates differences between layers. The slab's free faces can set its gap. The melt's height is fixed by an assumed volume for each oxide, which the added thickness mostly repeats.", "note": "This is one small glass. Its step scatters from glass to glass by 0.6 to 1.2 V, depending on the layer, so only the mean of many is a prediction. A state's shares are as our DFT code divides it among the atoms, and another division would give other shares.", "caution": "Some of these results are doubtful; see the notes after them.", "zero_of_the_shifts": "The blank only adds HfO₂ to HfO₂, which should shift nothing, yet its vacuum step lies 0.26 ± 0.05 V from that of the stack with no layer, for an unknown cause. So the zero of these shifts is unsure by about that much, and those from the blank were mostly more negative than the measured ones.", "threshold_shift_of_all_cells_V": {"mean": -0.391, "standard_error": 0.057, "cells": 126, "mean_from_the_stack_with_no_layer": -0.13}, "r2SCAN": {"vacuum_step_hafnia_less_silica_eV": -1.19, "slab_gap_eV": 1.653, "highest_filled_state_shares": {"Si": 0.0, "O": 0.95, "Hf": 0.04, "Ce": 0.0, "Dy": 0.01}, "lowest_empty_state_shares": {"Si": 0.0, "O": 0.03, "Hf": 0.0, "Ce": 0.97, "Dy": 0.0}, "threshold_shift_V": -0.504, "largest_force_left_eV_per_angstrom": 0.098, "dopants": {"Ce": {"effective_coordination_number": 4.58, "oxygen_bond_angstrom": 2.191, "share_of_its_oxygens_on_Si": 0.65, "share_of_its_oxygens_on_Hf": 0.1}, "Dy": {"effective_coordination_number": 5.78, "oxygen_bond_angstrom": 2.249, "share_of_its_oxygens_on_Si": 0.27, "share_of_its_oxygens_on_Hf": 0.73}}, "Si_O_Si_bridges": 39, "oxygens_on_one_Si": 18, "O_O_bonds": 0}, "structure_from_the_learned_potentials": {"cell_angstrom": [10.5, 10.5, 30.0], "elements": "Si O O O O O Si O O O O O Si Si O Si O O O Si O O O Si O Si Si Si O O Si Si O Si Si Si O O O Si Si O Si O O Si O O O O O Si O Si O O O O Si O Si O Si O O O O O O O O O O O O O O O Hf Hf O O O O O Hf Hf Hf Hf O O O O O O O Hf O Hf Hf O Hf O Hf Hf O O O O O Hf O O O O O O Hf O O O Hf O O Hf Hf O Hf O O Hf O Hf Hf O Hf O O O O O O Hf Hf Ce O Ce O O Ce O Ce O O O O O O Dy O Ce O O Dy Ce O O", "tags": "11011111001111111000010010000111011000100000100000101010101000101110011111122212122121211121221121222221222111211212211212111112221221221112221111111111111111111111111", "positions_angstrom": [[9.597, 2.647, 11.743], [9.295, 4.217, 11.382], [5.498, 1.942, 8.047], [9.966, 5.578, 16.962], [10.305, 5.489, 14.412], [3.352, 7.594, 10.385], [3.16, 6.052, 9.88], [10.272, 3.15, 15.794], [8.62, 5.064, 6.947], [3.021, 6.167, 8.253], [6.674, 4.357, 11.352], [8.059, 6.489, 11.983], [10.125, 7.069, 17.519], [5.144, 4.831, 11.656], [0.612, 7.479, 12.146], [6.938, 3.179, 15.73], [9.821, 8.214, 16.458], [2.45, 4.68, 6.044], [6.457, 4.384, 8.276], [3.416, 8.642, 6.508], [3.221, 0.674, 7.687], [8.21, 5.745, 9.519], [1.993, 8.897, 7.304], [6.089, 3.212, 7.225], [8.012, 4.425, 15.64], [8.752, 9.887, 7.569], [2.376, 6.126, 6.738], [6.188, 8.374, 8.059], [5.011, 3.895, 6.221], [3.941, 1.437, 10.155], [0.551, 8.471, 10.873], [6.993, 1.418, 13.051], [9.232, 0.253, 6.27], [8.037, 5.199, 11.046], [9.653, 4.61, 15.651], [0.744, 7.982, 7.831], [3.233, 3.182, 8.04], [9.786, 8.64, 7.742], [0.902, 7.766, 9.437], [7.53, 5.58, 8.063], [8.826, 3.444, 6.848], [0.48, 1.343, 7.887], [0.002, 1.269, 6.328], [3.533, 9.895, 5.478], [2.029, 5.247, 10.695], [3.462, 3.5, 6.44], [7.404, 2.807, 6.377], [4.726, 8.61, 7.441], [8.807, 0.345, 8.888], [3.287, 2.171, 5.533], [7.415, 2.074, 16.838], [3.953, 1.818, 8.589], [8.217, 1.867, 12.075], [2.821, 0.724, 6.081], [4.194, 3.499, 11.924], [9.991, 2.781, 5.92], [4.608, 5.394, 10.231], [9.069, 2.975, 8.39], [2.115, 10.277, 12.606], [6.768, 6.92, 7.641], [9.789, 1.638, 8.947], [0.836, 6.633, 6.9], [4.159, 1.929, 11.736], [7.237, 9.408, 7.395], [6.85, 2.463, 14.247], [10.261, 1.918, 10.447], [3.322, 9.233, 12.903], [3.229, 7.18, 5.827], [1.272, 0.677, 5.566], [5.577, 1.258, 12.163], [4.972, 5.773, 12.929], [6.2, 8.653, 9.647], [3.533, 7.191, 18.953], [2.467, 3.688, 14.361], [8.869, 1.948, 20.814], [10.004, 5.383, 24.473], [1.947, 5.389, 24.512], [7.515, 3.641, 22.704], [2.439, 5.303, 18.91], [0.799, 0.134, 24.093], [9.008, 7.143, 18.776], [10.041, 3.633, 22.516], [1.948, 8.883, 24.512], [3.77, 3.685, 18.682], [4.749, 5.395, 24.454], [10.216, 0.173, 20.337], [3.379, 8.888, 22.978], [10.376, 3.614, 20.36], [3.468, 3.8, 16.114], [3.594, 8.871, 20.881], [4.75, 1.894, 24.456], [1.012, 10.411, 18.721], [10.041, 7.135, 22.516], [4.79, 7.14, 22.496], [8.973, 8.418, 13.942], [6.491, 7.032, 18.925], [8.632, 5.391, 23.0], [3.666, 5.316, 20.735], [8.632, 1.891, 23.0], [0.799, 7.136, 24.095], [7.517, 7.143, 22.705], [6.04, 0.143, 24.088], [4.749, 8.892, 24.452], [2.334, 8.896, 19.187], [0.801, 3.635, 24.095], [2.261, 0.135, 22.694], [4.789, 3.638, 22.5], [0.968, 7.252, 18.46], [0.86, 1.83, 20.512], [2.404, 6.405, 13.681], [6.042, 3.642, 24.087], [5.444, 3.756, 15.962], [8.665, 0.17, 18.968], [7.189, 5.393, 24.517], [3.662, 10.423, 18.816], [2.264, 3.638, 22.698], [10.004, 8.891, 24.472], [7.611, 8.821, 19.155], [8.944, 3.74, 18.922], [1.951, 1.884, 24.512], [8.885, 8.815, 20.838], [6.042, 7.143, 24.084], [6.148, 5.349, 20.763], [0.229, 2.754, 12.871], [4.972, 7.1, 20.357], [7.569, 5.348, 19.35], [2.404, 8.269, 15.411], [3.38, 1.888, 22.98], [7.192, 1.894, 24.522], [7.513, 0.144, 22.706], [4.981, 3.604, 20.29], [7.189, 8.894, 24.518], [3.38, 5.39, 22.98], [4.813, 0.164, 20.416], [2.261, 7.138, 22.693], [8.631, 8.894, 22.999], [6.082, 9.048, 20.383], [2.716, 5.386, 16.917], [3.692, 1.918, 20.82], [4.788, 0.141, 22.499], [10.009, 1.885, 24.469], [10.04, 0.131, 22.513], [10.329, 7.138, 20.501], [7.756, 2.082, 18.85], [4.464, 9.208, 10.866], [7.307, 10.433, 13.569], [7.925, 8.561, 12.028], [1.035, 10.359, 13.783], [6.966, 9.443, 17.4], [0.718, 7.925, 14.469], [1.165, 3.721, 18.794], [7.7, 9.252, 15.523], [9.554, 9.088, 10.811], [1.58, 9.785, 11.13], [2.877, 1.251, 12.478], [0.944, 8.817, 20.666], [0.954, 5.505, 20.502], [6.455, 3.775, 18.849], [1.172, 1.968, 14.782], [2.561, 2.092, 16.544], [1.31, 4.951, 12.743], [6.128, 1.603, 19.974], [5.68, 8.421, 12.273], [2.299, 1.815, 18.763], [4.293, 7.478, 14.131], [8.896, 5.479, 20.881], [6.027, 8.045, 15.101]]}, "structure_after_r2SCAN": {"cell_angstrom": [10.5, 10.5, 30.0], "elements": "Si O O O O O Si O O O O O Si Si O Si O O O Si O O O Si O Si Si Si O O Si Si O Si Si Si O O O Si Si O Si O O Si O O O O O Si O Si O O O O Si O Si O Si O O O O O O O O O O O O O O O Hf Hf O O O O O Hf Hf Hf Hf O O O O O O O Hf O Hf Hf O Hf O Hf Hf O O O O O Hf O O O O O O Hf O O O Hf O O Hf Hf O Hf O O Hf O Hf Hf O Hf O O O O O O Hf Hf Ce O Ce O O Ce O Ce O O O O O O Dy O Ce O O Dy Ce O O", "tags": "11011111001111111000010010000111011000100000100000101010101000101110011111122212122121211121221121222221222111211212211212111112221221221112221111111111111111111111111", "positions_angstrom": [[9.645, 2.672, 11.717], [9.344, 4.229, 11.334], [5.498, 1.942, 8.047], [9.883, 5.586, 16.845], [10.308, 5.476, 14.317], [3.348, 7.538, 10.422], [3.176, 6.012, 9.867], [10.239, 3.141, 15.699], [8.62, 5.064, 6.947], [3.021, 6.167, 8.253], [6.717, 4.36, 11.323], [8.11, 6.476, 12.004], [10.012, 7.053, 17.447], [5.184, 4.822, 11.61], [0.719, 7.465, 12.138], [6.877, 3.223, 15.635], [9.824, 8.238, 16.399], [2.45, 4.68, 6.044], [6.457, 4.384, 8.276], [3.416, 8.642, 6.508], [3.221, 0.674, 7.687], [8.219, 5.773, 9.514], [1.993, 8.897, 7.304], [6.089, 3.212, 7.225], [7.98, 4.432, 15.477], [8.752, 9.887, 7.569], [2.376, 6.126, 6.738], [6.188, 8.374, 8.059], [5.011, 3.895, 6.221], [3.943, 1.43, 10.147], [0.59, 8.462, 10.878], [7.015, 1.432, 13.003], [9.232, 0.253, 6.27], [8.079, 5.21, 11.034], [9.62, 4.602, 15.537], [0.744, 7.982, 7.831], [3.233, 3.182, 8.04], [9.786, 8.64, 7.742], [0.922, 7.768, 9.434], [7.53, 5.58, 8.063], [8.826, 3.444, 6.848], [0.48, 1.343, 7.887], [0.002, 1.269, 6.328], [3.533, 9.895, 5.478], [2.066, 5.188, 10.685], [3.462, 3.5, 6.44], [7.404, 2.807, 6.377], [4.726, 8.61, 7.441], [8.807, 0.345, 8.888], [3.287, 2.171, 5.533], [7.328, 2.12, 16.751], [3.953, 1.818, 8.589], [8.261, 1.912, 12.08], [2.821, 0.724, 6.081], [4.26, 3.481, 11.915], [9.991, 2.781, 5.92], [4.636, 5.359, 10.18], [9.069, 2.975, 8.39], [2.152, 10.276, 12.594], [6.768, 6.92, 7.641], [9.789, 1.638, 8.947], [0.836, 6.633, 6.9], [4.21, 1.916, 11.714], [7.237, 9.408, 7.395], [6.742, 2.475, 14.174], [10.29, 1.907, 10.438], [3.339, 9.217, 12.897], [3.229, 7.18, 5.827], [1.272, 0.677, 5.566], [5.634, 1.223, 12.082], [4.982, 5.803, 12.847], [6.191, 8.65, 9.644], [3.392, 7.214, 18.858], [2.498, 3.685, 14.359], [8.69, 1.964, 20.706], [9.829, 5.397, 24.376], [1.772, 5.403, 24.416], [7.34, 3.655, 22.608], [2.273, 5.324, 18.829], [0.624, 0.147, 23.996], [8.864, 7.146, 18.656], [9.866, 3.646, 22.419], [1.773, 8.896, 24.416], [3.641, 3.705, 18.544], [4.573, 5.409, 24.357], [10.052, 0.174, 20.235], [3.204, 8.902, 22.881], [10.214, 3.633, 20.271], [3.438, 3.807, 16.173], [3.425, 8.887, 20.786], [4.575, 1.908, 24.359], [0.849, 10.425, 18.624], [9.866, 7.149, 22.42], [4.614, 7.154, 22.399], [9.09, 8.503, 13.897], [6.338, 7.038, 18.844], [8.457, 5.404, 22.904], [3.498, 5.319, 20.627], [8.456, 1.905, 22.903], [0.624, 7.149, 23.998], [7.342, 7.156, 22.608], [5.864, 0.157, 23.991], [4.573, 8.906, 24.355], [2.188, 8.913, 19.097], [0.625, 3.648, 23.998], [2.086, 0.149, 22.598], [4.613, 3.652, 22.403], [0.842, 7.23, 18.394], [0.68, 1.836, 20.427], [2.459, 6.422, 13.765], [5.866, 3.656, 23.99], [5.411, 3.854, 15.903], [8.499, 0.171, 18.863], [7.013, 5.406, 24.42], [3.505, 10.43, 18.724], [2.088, 3.652, 22.601], [9.829, 8.905, 24.375], [7.448, 8.824, 19.064], [8.795, 3.764, 18.827], [1.775, 1.898, 24.415], [8.714, 8.816, 20.735], [5.866, 7.156, 23.988], [5.975, 5.363, 20.677], [0.296, 2.779, 12.826], [4.813, 7.12, 20.264], [7.401, 5.358, 19.276], [2.525, 8.37, 15.388], [3.205, 1.901, 22.884], [7.016, 1.908, 24.426], [7.338, 0.158, 22.609], [4.816, 3.614, 20.195], [7.013, 8.908, 24.421], [3.204, 5.404, 22.883], [4.648, 0.182, 20.325], [2.085, 7.152, 22.596], [8.456, 8.907, 22.902], [5.912, 9.068, 20.265], [2.568, 5.399, 16.841], [3.517, 1.94, 20.709], [4.612, 0.155, 22.402], [9.833, 1.898, 24.372], [9.864, 0.145, 22.416], [10.17, 7.149, 20.421], [7.608, 2.098, 18.78], [4.45, 9.18, 10.834], [7.363, 10.464, 13.541], [7.952, 8.554, 12.069], [1.066, 10.362, 13.758], [6.852, 9.39, 17.271], [0.828, 7.914, 14.458], [1.025, 3.734, 18.728], [7.804, 9.298, 15.493], [9.59, 9.069, 10.842], [1.625, 9.782, 11.114], [2.944, 1.235, 12.478], [0.78, 8.833, 20.568], [0.79, 5.521, 20.432], [6.306, 3.777, 18.783], [1.2, 1.971, 14.752], [2.514, 2.084, 16.517], [1.397, 4.93, 12.757], [5.958, 1.603, 19.866], [5.691, 8.468, 12.239], [2.148, 1.814, 18.708], [4.373, 7.498, 14.116], [8.729, 5.503, 20.789], [6.246, 8.023, 14.905]]}, "notes_on_the_results": {"known_limit": "Where our DFT code holds a lanthanide's 4f shell in the core, it uses pslibrary's PAW files with an added f projector. That projector was set by agreement with VASP, so a repeat in VASP isn't wholly independent. "}, "run_times": ["melt and quench of 2 cells with the learned potential PET-MAD, 64 runs (167 atoms): 2,269 to 6,037 s each on 4 vCPUs (AMD EPYC, Intel Xeon).", "r²SCAN relaxation in our DFT code, 127 runs (167 atoms): 453 to 4,989 s each on 16 vCPUs (AMD EPYC, Intel Xeon).", "HSE06 single point in our DFT code, 4 runs (167 atoms): 740 to 1,771 s each on 16 vCPUs (Intel Xeon).", "r²SCAN relaxation in our DFT code, with no result as it passed its time limit: 21,604 s on 16 vCPUs (Intel Xeon)."]}